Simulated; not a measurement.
{"formula": "NbCrMn", "space_group": "Imma", "property": "Bader charges", "method": {"name": "r²SCAN, with Bader's analysis of the density", "program": "our DFT code", "known_error": "In our tests on over 100 crystals, our DFT code's and VASP's mean charges of an element differed by 0.01 e in the median, and by about 0.3 e at most, in perchlorates, where our DFT code's match a calculation with all the electrons."}, "notes": ["Sites are numbered by element in the order of the structure's list, and are given only where an element's atoms differ by 0.05 e or more.", "A range is over the atoms of one site, which the magnetic order or its distortion makes unlike.", "A Bader charge is not an oxidation state: in a salt it's usually smaller, and in an alloy it also counts how the atoms share the space.", "Our own script averages the atoms' charges, and gives any maximum of the density on a bond between two like atoms of a non-metal or metalloid to those atoms.", "Electrons between the atoms, as in an electride, count as an atom's unless the density has a maximum there.", "The remaining notes are on the crystal's structure and ground state.", "r²SCAN puts the magnetic metals Cr, Fe and Co too low in energy beside many of their compounds, so one that has been made can seem unstable, most of all where that element is among its competing phases.", "r²SCAN can give a metal moments that are too large, or that the real one lacks, and can choose the wrong order."], "caution": "The crystal's structure or ground state is in some doubt; see the notes after the results.", "structure": {"cell": {"a": 4.832, "b": 5.021, "c": 6.887}, "sites": [["Nb", "4e", 0, 0.25, 0.6252], ["Cr", "4c", 0.25, 0.25, 0.25], ["Mn", "4a", 0, 0, 0]], "relaxed_in": "r²SCAN", "starting_structure": "a calculated one from the Alexandria database"}, "values": {"mean_charges_e": {"Nb": 0.75, "Cr": -0.25, "Mn": -0.5}, "charges_of_unlike_sites_e": {"Cr": {"from": -0.27, "to": -0.22}}, "mean_basin_volumes_Å3": {"Nb": 15.2, "Cr": 13.1, "Mn": 13.5}}, "ground_state": {"method": "r²SCAN", "program": "our DFT code", "energy_above_hull_meV_per_atom": 92, "magnetic_order": "antiferromagnetic"}, "notes_on_the_results": {"notes": ["The remaining notes are on the crystal's structure and ground state.", "In its magnetic order, a distortion strains the crystal by up to 0.6%, which is averaged out in the structure that is given."]}, "run_times": {"this_property": ["Our DFT code, r²SCAN single point with Bader charges (12 atoms, 500 k-points, spin-polarised): 42 s on 16 vCPUs (AMD EPYC)."]}}